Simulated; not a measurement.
{"formula": "RbCo2CrCl8", "space_group": "R-3", "property": "magnetic ordering temperature, exchange couplings and magnons", "method": {"name": "r²SCAN+U+rVV10 (U = 2.3 eV on Co and 1 eV on Cr) fit to collinear orders' energies, with a classical Monte Carlo", "program": "The DFT code and UppASD 6.0.2", "known_error": "On oxides and fluorides with a U it was mostly too low, and came within a quarter of the measured ordering temperature for 7 of 9 in our first test but only 1 of 11 in a second, where it gave 0.1 to 2 times the measured one, and it was far too high for a ferromagnetic iodide."}, "notes": ["These values belong to the calculated collinear order, which may well not be the real one, and another order would have others.", "The couplings are from the energies of collinear orders, with the relaxed crystal held. 14 runs were made, in cells of up to 24 atoms. The k-meshes have 16 to 32 points.", "In a ferrimagnet the Curie–Weiss temperature describes only the susceptibility far above the transition, and says little about the transition itself.", "The Curie–Weiss temperature is much rougher than an ordering temperature, and can have the wrong sign where couplings compete.", "A coupling's neighbours are the number of such pairs that an atom of its first site has, on average.", "With the same couplings, quantum spins S would have mean-field and Curie–Weiss temperatures (S + 1)/S times as large as these classical ones.", "With a U the couplings and magnons may still be too strong. Classical spins order too low, which can hide that in the temperature.", "The remaining notes are on the crystal's structure and ground state.", "In our tests on five chlorides and bromides, the gap in r²SCAN with a U was up to 1.5 eV too narrow.", "r²SCAN+U+rVV10 can choose the wrong magnetic order, or give one to a crystal that really has none."], "caution": "The crystal's structure or ground state is in some doubt; see the notes after the results.", "structure": {"cell": {"a": 6.132, "c": 26.536}, "sites": [["Rb", "3a", 0, 0, 0], ["Co", "6c", 0, 0, 0.242], ["Cr", "3b", 0, 0, 0.5], ["Cl", "6c", 0, 0, 0.325], ["Cl", "18f", 0.024, 0.325, 0.5515]], "relaxed_in": "r²SCAN+U+rVV10 (U = 2.3 eV on Co and 1 eV on Cr)", "starting_structure": "a calculated one from the Alexandria database"}, "values": {"curie_temperature_K": 45, "mean_field_temperature_K": 79, "curie_weiss_temperature_K": -72, "model_keeps_the_order": true, "magnon_bandwidth_meV": 20, "spin_wave_stiffness_meV_Å2": 75, "exchange_stiffness_pJ_per_m": 0.31, "mean_spins_with_what_they_induce_μB": {"Co": 3.0, "Cr": 3.0}, "chief_couplings": [{"pair": "Co–Cr", "distance_Å": 4.07, "neighbours": 3, "spins": "opposed", "J_meV": -4.72}, {"pair": "Co–Cr", "distance_Å": 6.85, "neighbours": 1, "spins": "opposed", "J_meV": -0.2}, {"pair": "Co–Cr", "distance_Å": 7.36, "neighbours": 3, "spins": "opposed", "J_meV": 0.07}, {"pair": "Co–Co", "distance_Å": 5.34, "neighbours": 3, "spins": "parallel", "J_meV": -0.22}, {"pair": "Co–Co", "distance_Å": 6.0, "neighbours": 3, "spins": "parallel", "J_meV": 0.07}, {"pair": "Co–Co", "distance_Å": 6.13, "neighbours": 6, "spins": "parallel", "J_meV": 0.04}, {"pair": "Cr–Cr", "distance_Å": 6.13, "neighbours": 6, "spins": "parallel", "J_meV": 0.16}]}, "ground_state": {"method": "r²SCAN+U+rVV10", "program": "dft", "energy_above_hull_meV_per_atom": 74, "magnetic_order": "ferrimagnetic", "kind_of_order_is_decided_in_this_method": false}, "notes_on_the_results": {"notes": ["They are fitted to E = −Σ J e·e over pairs of unit vectors, so a positive J favours parallel spins. There are 7 couplings, out to 7.4 Å, which take in those of longer bonds. The fit misses the energies by 0.00 meV per spin, where those energies span 19 meV per spin.", "All of one atom's couplings add up to: Co +14.0, Cr +29.2 meV. In such a sum each counts as positive where it favours this order. In the model, parallel spins lie 19 meV per spin above this order, with the structure held.", "In the model this order is stable against every small turn, so no spiral, canting or other order lies lower.", "The magnons are from linear spin-wave theory without anisotropy. Their stiffness is the geometric mean of three principal values that run from 31 to 120 meV Å².", "The remaining notes are on the crystal's structure and ground state.", "The magnetic order is undecided, since the lowest states are too close to rank with confidence."]}, "run_times": {"this_property": ["r²SCAN+U+rVV10 single point, 3 runs (12 atoms, 32 k-points, spin-polarised): 16 to 22 s each on 4 vCPUs (Intel Xeon), summing to 56 s.", "r²SCAN+U+rVV10 single point, 11 runs (24 atoms, 16 k-points, spin-polarised): 8 to 30 s each on 16 vCPUs (Intel Xeon), summing to 3.4 min.", "UppASD, classical Heisenberg Monte Carlo temperature scan with the model's ground state and spin waves (3 spins and 29 couplings per cell, supercells of some thousands of spins): 19 s on 16 vCPUs (AMD EPYC).", "Together these used 63 vCPU-minutes."]}}